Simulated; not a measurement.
{"formula": "LaCo3Ga2", "space_group": "P6/mmm", "property": "magnetic ground state among collinear orders", "method": {"name": "r²SCAN", "program": "dft", "known_error": "On metals of V to Ni other than oxides and halides in our tests, it told rightly whether a magnet has a net moment or is an antiferromagnet in 82 of 96, made strong magnets' net moments 14% too large on average, and gave moments to 13 of 22 that have no magnetic order. Its competing phases and elements may have used one too. Put on one zero, their energies agreed within 0.13 meV per atom in nine of ten, but about one magnetic run in fifty ended in another state."}, "notes": ["The moments are spins alone, and a site's is that within a sphere whose radius is about 0.4 of its atom's shortest bond.", "A label such as La1 counts that element's sites, in the structure's order.", "r²SCAN puts the magnetic metals Cr, Fe and Co too low in energy beside many of their compounds, so one that has been made can seem unstable, most of all where that element is among its competing phases.", "r²SCAN can give a metal moments that are too large, or that the real one lacks, and can choose the wrong order."], "caution": "Some of these results are doubtful; see the notes after them.", "values": {"magnetic_order": "antiferromagnetic", "kind_of_order_is_decided_in_this_method": true, "net_moment_μB_per_formula_unit": 0.0, "site_moments_μB": {"La1": [0.16, -0.16], "Co1": [1.81, -1.81], "Co2": [1.08, -1.08]}, "list_of_orders": [{"order": "the ground state's order (spins opposed in none of the Co1–Co2 pairs at 2.50 Å, all of the Co1–Co1 pairs at 3.99 Å and none at 4.50 Å)", "energy_meV_per_magnetic_atom": -12.4}, {"order": "parallel spins", "energy_meV_per_magnetic_atom": 0}, {"order": "spins opposed in 1/3 of the Co1–Co2 pairs at 2.50 Å, all of the Co1–Co1 pairs at 3.99 Å and 2/3 at 4.50 Å", "energy_meV_per_magnetic_atom": 24}]}, "structure": {"cell": {"a": 8.993, "c": 3.995}, "sites": [["La", "1a", 0, 0, 0], ["La", "2d", "1/3", "2/3", 0.5], ["Co", "3f", 0.5, 0, 0], ["Co", "6l", 0.1804, 0.3608, 0], ["Ga", "6k", 0.3066, 0, 0.5]], "relaxed_in": "r²SCAN", "starting_structure": "a calculated one from the Materials Project"}, "ground_state": {"method": "r²SCAN", "program": "dft", "energy_above_hull_meV_per_atom": 158}, "notes_on_the_results": {"notes": ["By their coarse meshes of k-points, the list's energies can be several meV off.", "Another structure of this formula, one built by analogy with a form of CeCo₃Ga₂, in space group P-62m, lies 12 meV per atom below the crystal.", "Spins are parallel out to 2.81 Å, and opposed in all of the Co1–Co1 pairs at 3.99 Å and in all of the Co2–Co2 pairs at 3.99 Å. The spins form alternating (001) layers, 4.0 Å apart.", "This is the lowest state found from 41 collinear starts. The list's distances and energies, per Co, are from rougher runs with fewer k-points, on the structure relaxed from parallel spins. With the full k-points, and relaxed only where that promised a gain, this state lies 13.1 meV per Co below parallel spins. Relaxing this order promised next to no gain, so its structure is the one to which the parallel start relaxed. The list leaves out further states, from +25 up."]}}